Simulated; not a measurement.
{"formula": "Si", "space_group": "Fd-3m", "property": "point defect", "of": {"defect": "interstitial Pt"}, "method": {"name": "DD-RSH-CAM supercell at one k-point, with the atoms relaxed from where r²SCAN left them after a search in PBEsol, and corrected for its size, with r²SCAN's changes of energy in a larger supercell of 128 atoms", "program": "VASP 6.6.1, with our DFT code for the band gap and the permittivities, our DFT code for the step to the valence-band top, and pydefect 0.10.1 for the correction", "known_error": "Only four levels of V to Ni in semiconductors were checked, which were 0.5 eV from measured ones on average and up to 1.2; those tests had no larger supercell, no relaxation in the hybrid and no 4d or 5d guest. This method failed a later check on impurities in Si. It missed 2 of 9 measured levels, and we allowed at most a fifth. With each missed one put at a band edge, it was off by 11% of the gap on average, and a guess of mid-gap by 25%. That leaves out 24 more, which it hadn't settled or hadn't been run for. Any check of this hybrid's levels against measurement, here or in the notes, used r²SCAN's step from the supercell's highest filled level to the valence-band top. None was repeated with the hybrid's own step, which is used here. That step is calculated in our DFT code, and is taken to be the same in VASP."}, "notes": ["Each charge's spin was chosen at a k-point that splits degenerate levels, and in PBEsol unless another came close there, so a higher one may be the true one. Only its likeliest places were calculated, so a lower one may have been missed. Only the nearest neighbours are listed, so longer bonds may be left out.", "Spin–orbit coupling is left out, though it is strong in the 5d shell of Pt, so any level or spin that involves that shell is less sure."], "caution": "Some of these results are doubtful; see the notes after them.", "values": {"host_band_gap_eV": 1.08, "stable_charges": [0], "further_charges_may_be_stable": true, "transition_levels": []}, "structure": {"origin_choice": 2, "cell": {"a": 5.444}, "sites": [["Si", "8a", 0.125, 0.125, 0.125]], "relaxed_in": "r²SCAN", "starting_structure": "a measured one from the Crystallography Open Database"}, "ground_state": {"method": "r²SCAN", "program": "our DFT code", "energy_above_hull_meV_per_atom": 0, "magnetic_order": "none"}, "notes_on_the_results": {"notes": ["Charges from +4 to −2 were calculated, in a supercell of 54 atoms whose images lie 11.5 Å apart. There, at one mean-value k-point, away from Γ, VASP relaxed 14 defect structures with PBEsol, and then, with r²SCAN, the best at each charge that the defect held. A relaxation stops, often at its first step in the second functional, once it is predicted to gain under 4 meV more in the first or 8 meV in the second, and that gain is counted. One that runs out of steps may have up to 50 meV left. The size correction (after Kumagai and Oba) uses a static permittivity of 11.7.", "VASP then relaxed the perfect cell and seven of the defect's structures in DD-RSH-CAM, on the same lattice. The perfect cell's atoms hardly moved. The valence-band top is the perfect cell's highest level, moved by DD-RSH-CAM's own step from its k-point to the true top, and the gap of 1.1 eV is DD-RSH-CAM's by our DFT code. The step from the perfect cell's highest filled level to the valence-band top is 0.21 eV, by two DD-RSH-CAM runs in our DFT code on r²SCAN's structures: the perfect supercell at its one k-point, and the crystal's own cell on a k-mesh. Having only one k-point shifts that level, usually downwards through the exact exchange, and counting the step from it cancels that error. DD-RSH-CAM's share of exact exchange falls from 100% at short range to 8% at long range, which is the inverse of the crystal's electronic permittivity, and is half way between at 0.4 Å.", "A carrier is widely spread in the hybrid. In so small a cell its exchange with itself and the size correction then make its level too deep, so that isn't settled.", "A charge of +1 or +2 isn't counted, since its last carriers are probably the band's own, which only so small a cell holds near the defect.", "With r²SCAN, VASP also relaxed the states that are stable or nearly so in a larger supercell, of 128 atoms whose images lie 15.4 Å apart, and corrected them likewise. That changed their energies by +0.02 eV at +2, +0.01 eV at +1 and +0.05 eV at 0. DD-RSH-CAM wasn't run in that cell, and its energies at those charges are given the same changes.", "As the Fermi level rises through the gap, the defect's charge seems to go from +2 to +1, then 0. (+2/+1) isn't settled, and came out 0.07 eV above the valence-band top and 1.01 eV below the conduction-band bottom. (+1/0) isn't settled, and came out 0.10 eV above the valence-band top and 0.99 eV below the conduction-band bottom. No negative state was found to be stable in the gap (though the crossing (0/−1) lies only 0.30 eV inside the conduction band).", "Counting from the valence-band top, the study from r²SCAN's energies, in HSE06's gap of 1.1 eV, has no level in the gap.", "At a charge of +2, it has 6 Si at 2.37 to 2.43 Å. At a charge of +1, with one unpaired electron and 39% of the atoms' spin on one Pt and two Si, it has 6 Si at 2.39 to 2.43 Å. At a charge of 0, it has 6 Si at 2.38 to 2.46 Å.", "The defect's own relaxation in DD-RSH-CAM gained 0.00 eV at +4, 0.01 eV at +3, 0.01 eV at +2, 0.02 eV at +1, 0.01 eV at 0, 0.02 eV at −1 and 0.01 eV at −2. At a charge of +1 a carrier has a wide orbital, which in so small a cell gains up to 0.16 eV too much by exchange with itself, so it may be bound that much less.", "Where Pt has a partly filled d or f shell, its levels are less sure, since its starting structures and spins come from semilocal functionals, and a hybrid too can misplace such a shell. That near the valence-band top, and at so high a charge, (+2/+1) may not lie in the gap at all, given the error of the correction for the cell's size.", "The functionals r²SCAN, HSE06 and DD-RSH-CAM agree that this defect stays neutral, with no donor or acceptor level. Further charges may be stable in each. These results aren't independent: each hybrid starts from r²SCAN's structures and spins and tries no other charge, and r²SCAN takes HSE06's band edges.", "The remaining notes are on the crystal's structure and ground state.", "At its size, the gap in r²SCAN is typically 20 to 40% too narrow, by our tests, and can be under half the real one."]}, "run_times": {"this_property": ["Our DFT code, r²SCAN DFPT permittivity and Born charges with their ground state (2 atoms, 7×7×7 k-mesh, 12×12×12 k-mesh for the density and further k-points of its own for the field's response): 10 s on 4 vCPUs (Intel Xeon).", "Our DFT code, RPA@r²SCAN dielectric matrix at one q-point with its ground state (2 atoms, 2×2×2 k-mesh, 362 empty bands, 150 eV screening cutoff): 2 s on 4 vCPUs (Intel Xeon).", "Our DFT code, DD-RSH-CAM single point (2 atoms, 7×7×7 k-mesh): 3 s on 16 vCPUs (Intel Xeon).", "Our DFT code, DD-RSH-CAM's screened stand-in single point with band energies (2 atoms, 7×7×7 k-mesh, bands at 3 k-points): 5 s on 16 vCPUs (Intel Xeon).", "Our DFT code, r²SCAN single point (2 atoms, 6×6×6 k-mesh): 5 s on 4 vCPUs (Intel Xeon).", "Our DFT code, HSE06 single point with band energies (2 atoms, 7×7×7 k-mesh, bands at 3 k-points): 4 s on 16 vCPUs (Intel Xeon).", "Our DFT code, r²SCAN single point with band energies (2 atoms, 432 k-points, bands at 4 k-points): 5 s on 4 vCPUs (Intel Xeon).", "Our DFT code, r²SCAN DFPT Γ-point phonons, permittivity and Born charges with their ground state (2 atoms, 7×7×7 k-mesh, 12×12×12 k-mesh for the density and further k-points of its own for the field's response): 14 s on 4 vCPUs (Intel Xeon).", "pydefect, finite-size charge corrections, 26 runs: 1 to 4 s each on 4 vCPUs (AMD EPYC), summing to 60 s.", "Our DFT code, DD-RSH-CAM single point of the perfect supercell for the step to the valence-band top (54 atoms, 1 k-point): 14 s on 16 vCPUs (Intel Xeon).", "Our DFT code, DD-RSH-CAM single point with band edges for the step to the valence-band top (2 atoms, 576 k-points): 33 s on 16 vCPUs (Intel Xeon).", "Its runs, timed or not, include those on the perfect crystal, and the semilocal search for the defect's structures."]}}